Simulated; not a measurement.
{"formula": "C11H20N2O4", "space_group": "P-1", "property": "refractive index and optical absorption", "method": {"name": "r²SCAN+rVV10 by independent particles, moved to HSE06's gap, without excitons, local fields, phonons or spin–orbit coupling", "program": "dft", "known_error": "In our tests on three crystals of molecules or rare-gas atoms the refractive index was 6 to 9% too high, partly because their relaxed cells are denser than the measured ones."}, "notes": ["The onsets rest on HSE06's gap, which is too narrow in such crystals, and leave out excitons, which lower a real edge and so take back much of that error, or reverse it. In our two tests, that gap lay 0.3 and 0.4 eV above the measured edge of absorption.", "The remaining notes are on the crystal's structure and ground state.", "In a crystal of molecules, the gap in r²SCAN+rVV10 was typically 35 to 45% narrower than by G₀W₀ in our tests."], "values": {"refractive_index_at_long_wavelengths": 1.63, "electronic_permittivity": 2.65, "refractive_index_at_589_nm": 1.64, "refractive_index_at_589_nm_by_polarisation": {"at 42° from b": 1.63, "at 25° from a": 1.64, "at 31° from c": 1.66}, "birefringence_at_long_wavelengths": 0.035, "birefringence_at_589_nm": 0.036, "abbe_number": 70, "onset_of_direct_absorption_at_1_per_μm_eV": 6.1, "onset_above_band_gap_eV": 0.15, "onset_of_direct_absorption_at_10_per_μm_eV": 7.06, "direct_absorption_at_589_nm_per_μm": 0, "efficiency_of_an_ideal_solar_cell_0.5_μm_thick_by_direct_absorption_percent": 0.0}, "structure": {"cell": {"a": 6.747, "b": 7.396, "c": 12.007, "alpha": 100.71, "beta": 104.65, "gamma": 105.07}, "sites": [["C", "2i", 0.0041, 0.4233, 0.1855], ["C", "2i", 0.2081, 0.2274, 0.132], ["C", "2i", 0.2081, 0.2466, 0.4683], ["C", "2i", 0.2998, 0.7634, 0.1685], ["C", "2i", 0.2982, 0.2661, 0.6785], ["C", "2i", 0.3229, 0.5539, 0.6081], ["C", "2i", 0.3382, 0.5663, 0.1455], ["C", "2i", 0.353, 0.0758, 0.6682], ["C", "2i", 0.3739, 0.0972, 0.8675], ["C", "2i", 0.403, 0.8857, 0.299], ["C", "2i", 0.4145, 0.3879, 0.8097], ["H", "2i", 0.0083, 0.5608, 0.2391], ["H", "2i", 0.0733, 0.693, 0.7801], ["H", "2i", 0.0377, 0.2278, 0.461], ["H", "2i", 0.0955, 0.6018, 0.9078], ["H", "2i", 0.106, 0.1863, 0.0376], ["H", "2i", 0.1287, 0.7493, 0.1352], ["H", "2i", 0.136, 0.1218, 0.1751], ["H", "2i", 0.1228, 0.2296, 0.6657], ["H", "2i", 0.1577, 0.544, 0.6089], ["H", "2i", 0.2272, 0.1038, 0.4466], ["H", "2i", 0.2481, 0.3224, 0.403], ["H", "2i", 0.2726, 0.9749, 0.5796], ["H", "2i", 0.2888, 0.5102, 0.0475], ["H", "2i", 0.3091, 0.0188, 0.9256], ["H", "2i", 0.3512, 0.6159, 0.5359], ["H", "2i", 0.3664, 0.2164, 0.1329], ["H", "2i", 0.3889, 0.6985, 0.3911], ["H", "2i", 0.3727, 0.0248, 0.3053], ["H", "2i", 0.3708, 0.5194, 0.8286], ["H", "2i", 0.4379, 0.6518, 0.6917], ["O", "2i", 0.2738, 0.9799, 0.7497], ["O", "2i", 0.3178, 0.7977, 0.3791], ["O", "2i", 0.3269, 0.2722, 0.8815], ["O", "2i", 0.4022, 0.8701, 0.0971], ["N", "2i", 0.2232, 0.4214, 0.1952], ["N", "2i", 0.3516, 0.3627, 0.5883]], "relaxed_in": "r²SCAN+rVV10", "starting_structure": "a measured one from the Crystallography Open Database"}, "ground_state": {"method": "r²SCAN+rVV10", "program": "dft", "energy_above_hull_meV_per_atom": 211, "magnetic_order": "none"}, "notes_on_the_results": {"notes": ["Every transition is moved up by 1.11 eV, which makes the least direct gap 6.08 eV, as in HSE06. The band gap in HSE06 is 5.95 eV, and without phonons nothing is absorbed between the two.", "The transition across r²SCAN+rVV10's least direct gap, at Γ, is weak: its Kane energy 2|p|²/m is 0.41 eV, as a mean over polarisations. The first transition at that point whose mean Kane energy is 1 eV or more lies 2.64 eV higher.", "Some polarisation reaches 1 per μm at 6.08 eV, and at 6.87 eV all of them do, a spread of 0.78 eV. The first polarisation lies at 47° from c and the last at 11° from b, 83° apart.", "Up to 13 eV, the mean ε₂, smoothed by 0.1 eV, has a peak of 0.62 at 7.4 eV.", "The remaining notes are on the crystal's structure and ground state.", "Its volume ends 6% smaller than in the measured structure from which it began. The calculation leaves out thermal and zero-point expansion."]}, "run_times": {"this_property": ["HSE06 single point with band energies (74 atoms, 18 k-points, bands at 6 k-points): 53 s on 32 vCPUs (Intel Xeon).", "r²SCAN+rVV10 single point with independent-particle optics (74 atoms, 40 k-points, 249 bands, k·p interpolation between the k-points): 36 s on 16 vCPUs (AMD EPYC).", "r²SCAN+rVV10 single point with independent-particle optics (74 atoms, 40 k-points, 1 k-point for the optics, 108 empty bands): 35 s on 16 vCPUs (AMD EPYC).", "Together these used 47 vCPU-minutes."]}}